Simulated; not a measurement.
{"formula": "Bi2Sn3Te2S4", "space_group": "R-3m", "property": "lattice thermal conductivity", "of": {"temperature_K": 300}, "method": {"name": "harmonic phonons by finite displacements in r²SCAN+rVV10", "program": "Our DFT code for the forces and phonopy 4.13 for the interpolation, with our own scripts for the force constants and sums", "known_error": "In our tests of r²SCAN, 11 of 136 crystals with a measured structure had an imaginary mode, and in 7 crystals whose lowest mode was at 20i to 73i cm⁻¹, VASP's lay within 9 cm⁻¹ of it."}, "notes": ["In a metal an imaginary mode can depend on the functional: in our test on a compound without moments, one of about 70i cm⁻¹ in r²SCAN was a real 75 in PBEsol.", "The k-points can move a metal's low modes far: in our tests a denser mesh raised one by half in one metal, and made a large imaginary one real in another.", "Wavevectors q are in the reciprocal axes of the conventional cell.", "The vibrations are calculated without spin–orbit coupling, which can shift them with such heavy atoms.", "The remaining notes are on the crystal's structure and ground state.", "Without spin–orbit coupling, the gap in r²SCAN+rVV10 of a compound of Pb, Bi or Po can be far wider than the real one, as it is in PbTe and Bi₂Te₃."], "values": {"conductivity_W_per_m_K": null}, "structure": {"cell": {"a": 4.175, "c": 60.435}, "sites": [["Bi", "6c", 0, 0, 0.4437], ["Sn", "3a", 0, 0, 0], ["Sn", "6c", 0, 0, 0.2792], ["Te", "6c", 0, 0, 0.193], ["S", "6c", 0, 0, 0.0806], ["S", "6c", 0, 0, 0.3603]], "relaxed_in": "r²SCAN+rVV10", "starting_structure": "a calculated one, made by putting other elements into a structure from the Materials Project or the Crystallography Open Database and relaxing it with the learned potential PET-OMat"}, "ground_state": {"method": "r²SCAN+rVV10", "program": "our DFT code", "energy_above_hull_meV_per_atom": 55, "magnetic_order": "none"}, "notes_on_the_results": {"notes": ["No conductivity was calculated, since the Boltzmann equation needs every phonon to be real.", "There are imaginary modes at 4 of the 4 wavevectors that were calculated. The lowest calculated mode is 95i cm⁻¹ at q = (1/2, 0, 1/2). It has 72% of its kinetic energy on S and 25% on Sn, and moves the atoms mostly perpendicular to c. S moves furthest. So the crystal, as calculated, would distort at 0 K, unless zero-point motion prevents it. Heat can make such a structure stable, which harmonic phonons can't show."]}, "run_times": {"this_property": ["Our DFT code, r²SCAN+rVV10 single point (11 atoms, 200 k-points): 21 s on 4 vCPUs (AMD EPYC).", "Our DFT code, r²SCAN+rVV10 single point, 42 runs: from 13 s (11 atoms, 200 k-points) to 61 s (22 atoms, 100 k-points) on 16 vCPUs (AMD EPYC), summing to 24 min.", "phonopy, phonon spectrum and thermal properties from given force constants (11 atoms): 2 s on 4 vCPUs (AMD EPYC).", "phonopy, phonon density of states from given force constants (11 atoms): 2 s on 4 vCPUs (AMD EPYC).", "Together these used 6.5 vCPU-hours."]}}